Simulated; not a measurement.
{"formula": "Y2Ru3Ga", "space_group": "R-3m", "property": "optical response and colour of a metal", "method": {"name": "r²SCAN", "program": "dft", "known_error": "In our tests on 21 metals, its reflectance near 633 nm missed the measured one by 4 percentage points in the median, but by 19 to 28 in copper, TiN and AuAl₂, and in an earlier test by 38 in VN."}, "notes": ["The spectrum is that of independent particles, without local fields or spin–orbit coupling. The free electrons' damping isn't calculated, but taken as 0.1 eV. The transitions between bands are smeared by 0.1 eV, and their lifetimes, which would smooth peaks and dips, are left out.", "A reflectance is a flat surface's at normal incidence, and the colour is that of its mirror reflection in daylight. They and ε are means over polarisations. The film is free-standing and has that mean ε, and the sunlight is AM1.5G. The sphere is far smaller than the wavelength, and a value for a range is a mean over photon energy.", "These are the figures of the magnetic order that is given, and can change much with that order. The plasma energy and colour can be far off if the moments are false.", "The lowest plasmon is taken as the first energy at which ε₁ rises through zero with an ε₂ under 2, or under 5 if that zero is sharp. The strongest peak of energy loss can lie far higher. Over 8 eV ε₁ often grazes zero, so the plasmon can be many eV wide, and another zero could have counted. Its energy hasn't been tested against measurement.", "The remaining notes are on the crystal's structure and ground state.", "r²SCAN can give a metal moments that are too large, or that the real one lacks, and can choose the wrong order."], "caution": "The crystal's structure or ground state is in some doubt; see the notes after the results.", "values": {"unscreened_plasma_energy_of_free_electrons_eV": 4.09, "least_unscreened_plasma_energy_over_polarisations_eV": 3.94, "polarisation_of_plasmon_and_onset": "none, as they are those of the mean ε", "lowest_plasmon_eV": 14.7, "interband_onset_eV": null, "reflectance_percent": {"450 nm": 54, "550 nm": 58, "633 nm": 62, "650 nm": 63}, "permittivity_at_633_nm": {"ε1": -7.5, "ε2": 22}, "interband_ε2": {"0.5 eV": 79, "0.75 eV": 69, "1 eV": 49, "1.25 eV": 43, "1.5 eV": 33, "2 eV": 21, "3 eV": 14, "5 eV": 7.1}, "plasmonic_quality_−ε1/ε2_at_633_nm": 0.34, "colour_CIELAB": {"L*": 81, "a*": 0, "b*": 4, "C*": 4}, "sunlight_absorbed_by_an_opaque_piece_percent": 36, "daylight_through_a_10_nm_film_percent": 22, "width_of_hyperbolic_range_eV": 0.0, "absorption_of_a_small_sphere_in_water_um2_per_um3": {"400 to 700 nm": 15, "700 to 1350 nm": 3.9}, "mean_interband_ε2_from_800_to_2500_nm": 53}, "structure": {"cell": {"a": 5.404, "c": 12.753}, "sites": [["Y", "6c", 0, 0, 0.3759], ["Ru", "9d", 0.5, 0, 0.5], ["Ga", "3a", 0, 0, 0]], "relaxed_in": "r²SCAN", "starting_structure": "a calculated one from the Alexandria database"}, "ground_state": {"method": "r²SCAN", "program": "dft", "energy_above_hull_meV_per_atom": 2, "magnetic_order": "ferromagnetic", "kind_of_order_is_decided_in_this_method": false}, "notes_on_the_results": {"notes": ["The free electrons' plasma energy is 4.09 eV (3.9 across c and 4.4 along c). With the transitions between bands, the lowest plasmon lies at 14.70 eV, where the mean ε₁ rises through zero and ε₂, with the free electrons' part, is 1.4.", "The mean ε₂ of the transitions between bands is already over 1 at 0.3 eV, the lowest energy that is looked at, so no onset is given. A clear window, in which it stays under 1 just above the plasmon, is looked for only where the plasmon lies under 5 eV.", "At 633 nm, depending on the polarisation, it reflects 64% across c and 59% along c, a contrast of 5 points.", "The absorption of a small sphere of it in water has no strong, clear peak between 0.5 and 5 eV, but rises to 71 μm² per μm³ by 5 eV. The sphere's plasmon needs ε₁ near −3.5 and a small ε₂.", "The remaining notes are on the crystal's structure and ground state.", "The magnetic order is undecided, since the lowest states are too close to rank with confidence.", "The ground state leaves out spin–orbit coupling, which is strong on Ru, and can change or remove the moments, and with them the order and any gap."]}, "run_times": {"this_property": ["r²SCAN single point with independent-particle optics (6 atoms, 1,024 k-points, 101 bands, k·p interpolation between the k-points, spin-polarised): 2.3 min on 4 vCPUs (AMD EPYC)."]}}